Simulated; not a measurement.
{"formula": "Sc3GaO", "space_group": "P6_3/mmc", "property": "optical response and colour of a metal", "method": {"name": "r²SCAN", "program": "dft", "known_error": "In our tests on 21 metals, its reflectance near 633 nm missed the measured one by 4 percentage points in the median, but by 19 to 28 in copper, TiN and AuAl₂, and in an earlier test by 38 in VN."}, "notes": ["The spectrum is that of independent particles, without local fields or spin–orbit coupling. The free electrons' damping isn't calculated, but taken as 0.1 eV. The transitions between bands are smeared by 0.1 eV, and their lifetimes, which would smooth peaks and dips, are left out.", "A reflectance is a flat surface's at normal incidence, and the colour is that of its mirror reflection in daylight. They and ε are means over polarisations. The film is free-standing and has that mean ε, and the sunlight is AM1.5G. The sphere is far smaller than the wavelength, and a value for a range is a mean over photon energy.", "These are the figures of the magnetic order that is given, and can change much with that order. The plasma energy and colour can be far off if the moments are false.", "The lowest plasmon is taken as the first energy at which ε₁ rises through zero with an ε₂ under 2, or under 5 if that zero is sharp. The strongest peak of energy loss can lie far higher. Over 8 eV ε₁ often grazes zero, so the plasmon can be many eV wide, and another zero could have counted. Its energy hasn't been tested against measurement.", "The remaining notes are on the crystal's structure and ground state.", "r²SCAN can give a metal moments that are too large, or that the real one lacks, and can choose the wrong order."], "structure": {"cell": {"a": 6.114, "c": 5.132}, "sites": [["Sc", "6h", 0.8315, 0.663, 0.25], ["Ga", "2c", "1/3", "2/3", 0.25], ["O", "2a", 0, 0, 0]], "relaxed_in": "r²SCAN", "starting_structure": "a calculated one from the Alexandria database"}, "values": {"unscreened_plasma_energy_of_free_electrons_eV": 2.62, "least_unscreened_plasma_energy_over_polarisations_eV": 2.52, "polarisation_of_plasmon_and_onset": "along c", "lowest_plasmon_eV": 13.56, "interband_onset_eV": null, "reflectance_percent": {"450 nm": 41, "550 nm": 41, "633 nm": 45, "650 nm": 46}, "permittivity_at_633_nm": {"ε1": 1.3, "ε2": 13}, "interband_ε2": {"0.5 eV": 28, "0.75 eV": 24, "1 eV": 24, "1.25 eV": 24, "1.5 eV": 20, "2 eV": 12, "3 eV": 11, "5 eV": 8.9}, "colour_CIELAB": {"L*": 71, "a*": 1, "b*": 1, "C*": 1}, "sunlight_absorbed_by_an_opaque_piece_percent": 51, "daylight_through_a_10_nm_film_percent": 35, "width_of_hyperbolic_range_eV": 0.0, "absorption_of_a_small_sphere_in_water_um2_per_um3": {"400 to 700 nm": 18, "700 to 1350 nm": 6.4}, "mean_interband_ε2_from_800_to_2500_nm": 24}, "ground_state": {"method": "r²SCAN", "program": "dft", "energy_above_hull_meV_per_atom": 28, "magnetic_order": "ferromagnetic"}, "notes_on_the_results": {"notes": ["The free electrons' plasma energy is 2.62 eV (2.5 across c and 2.8 along c). The plasmon is given for light polarised along c, where the crystal conducts best. That polarisation's ε₁ first rises through zero at 0.70 eV, but with an ε₂ of 20 that is too damped to count as a plasmon. The lowest zero that is sharp, or has little loss, is the plasmon at 13.56 eV.", "Up to 8 eV, the mean ε₂ of the transitions between bands has a local peak of 9.6 at 5.2 eV. For light polarised along c, the ε₂ of the transitions between bands is already over 1 at 0.3 eV, the lowest energy that is looked at, so no onset is given. A clear window, in which it stays under 1 just above the plasmon, is looked for only where the plasmon lies under 5 eV.", "At 633 nm, by axis, ε is 3.1 + 12i across c and −2.3 + 13i along c. Depending on the polarisation, it reflects 42% across c and 51% along c, a contrast of 9 points.", "Between 0.5 and 5 eV, a small sphere of it in water absorbs with its most prominent peak at 4.48 eV, where its cross-section for each volume is 56 μm² per μm³ and ε is −0.87 + 6.2i for the polarisation that absorbs most. The sphere's plasmon needs ε₁ near −3.5 and a small ε₂.", "From 4.19 eV to 4.61 eV, ε₁ is negative for one polarisation and positive for another, and that is the widest of several such stretches. But to count as hyperbolic it has to be larger in size than ε₂ in both, and no such range is 0.05 eV wide. Within that stretch it comes nearest at 4.40 eV, where ε is −1.3 + 6.9i across c and 3.1 + 7.7i along c.", "The remaining notes are on the crystal's structure and ground state.", "The crystal lies 28 meV per atom above another structure of this formula, one from OQMD in space group Pm-3m."]}, "run_times": {"this_property": ["r²SCAN single point with independent-particle optics (10 atoms, 640 k-points, 136 bands, k·p interpolation between the k-points, spin-polarised): 2.3 min on 4 vCPUs (AMD EPYC)."]}}